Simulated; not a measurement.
{"formula": "Y6MgCu2", "space_group": "Immm", "property": "magnetic ordering temperature, exchange couplings and magnons", "method": {"name": "r²SCAN linear response, with a classical Monte Carlo", "program": "The DFT code and UppASD 6.0.2"}, "notes": ["The spins are turned slightly, with all the electrons free to relax, and the energy is mapped on E = −Σ J e·e over pairs of unit vectors, so a positive J favours parallel spins.", "The response is on a k-mesh of 192 points, with 192 empty bands and a smearing of 0.1 eV.", "The Curie–Weiss temperature is much rougher than an ordering temperature, and can have the wrong sign where couplings compete.", "A coupling's neighbours are the number of such pairs that an atom of its first site has, on average.", "An element's sites are numbered as they come in the structure."], "caution": "Some of these results are doubtful; see the notes after them.", "structure": {"cell": {"a": 9.522, "b": 9.875, "c": 10.33}, "sites": [["Y", "8l", 0, 0.1989, 0.2353], ["Y", "8m", 0.3048, 0, 0.3212], ["Y", "8n", 0.2886, 0.1836, 0], ["Mg", "2a", 0, 0, 0], ["Mg", "2c", 0.5, 0.5, 0], ["Cu", "4g", 0, 0.3516, 0], ["Cu", "4j", 0.5, 0, 0.119]], "relaxed_in": "r²SCAN", "starting_structure": "a calculated one from the Alexandria database"}, "values": {"curie_temperature_K": 13, "mean_field_temperature_K": 18, "curie_weiss_temperature_K": 16, "model_keeps_the_order": true, "magnon_bandwidth_meV": 149, "mean_spins_with_what_they_induce_μB": {"Y1": 0.11, "Y2": 0.17, "Cu1": 0.09}, "chief_couplings": [{"pair": "Y1–Cu1", "distance_Å": 2.86, "neighbours": 1, "J_meV": 0.81}, {"pair": "Cu1–Cu1", "distance_Å": 2.93, "neighbours": 1, "J_meV": 0.06}, {"pair": "Y2–Cu1", "distance_Å": 3.0, "neighbours": 2, "J_meV": 0.68}, {"pair": "Y1–Y2", "distance_Å": 3.55, "neighbours": 2, "J_meV": 0.25}, {"pair": "Y1–Y2", "distance_Å": 3.61, "neighbours": 2, "J_meV": 0.17}, {"pair": "Y1–Y2", "distance_Å": 5.53, "neighbours": 2, "J_meV": 0.36}, {"pair": "Y2–Y2", "distance_Å": 3.69, "neighbours": 1, "J_meV": -0.05}, {"pair": "Y2–Y2", "distance_Å": 3.72, "neighbours": 1, "J_meV": 0.45}, {"pair": "Y2–Y2", "distance_Å": 5.25, "neighbours": 1, "J_meV": 0.56}, {"pair": "Y2–Y2", "distance_Å": 5.25, "neighbours": 2, "J_meV": -0.28}]}, "ground_state": {"method": "r²SCAN", "program": "dft", "energy_above_hull_meV_per_atom": 23, "magnetic_order": "ferromagnetic", "kind_of_order_is_decided_in_this_method": false}, "notes_on_the_results": {"notes": ["No d or f shell in it has a moment of over 0.25 μB, so the model takes the atoms with the largest moments for its spins. Such moments needn't act as rigid spins, so its temperatures may be far off.", "In this calculation it is a metal.", "All of one atom's couplings add up to: Y1 +3.49, Y2 +4.63, Cu1 +6.20 meV. The model fades them out between 7 and 14 Å, and each sum is of the faded ones, though the chief couplings are given whole. Couplings that aren't listed change these sums markedly.", "In the model this order is stable against every small turn, so no spiral, canting or other order lies lower.", "Moments this small change their size as they turn, which the model leaves out, so the temperatures may be wrong by a factor of two or more.", "The magnons are from linear spin-wave theory without anisotropy, and the stiffness D of ħω = Dq² is 229 meV Å², the geometric mean of three principal values that run from 180 to 260. That is an exchange stiffness A of 0.24 pJ/m. But the long waves depend too much on distant couplings for that to be given as a value. The higher magnons would be broadened by the electrons' spin flips. The model holds these small moments at a fixed size, so its magnons may be far off.", "The remaining notes are on the crystal's structure and ground state.", "The magnetic order is undecided, since the lowest states are too close to rank with confidence. DFT often gives a metal weak moments that the real one lacks, so this one's may not be real."]}, "run_times": {"this_property": ["r²SCAN single point (18 atoms, 32 k-points, spin-polarised, light settings): 50 s on 4 vCPUs (Intel Xeon).", "r²SCAN single point with exchange couplings (18 atoms, 192 k-points, spin-polarised): 82 min on 16 vCPUs (AMD EPYC).", "UppASD, classical Heisenberg Monte Carlo temperature scan with the model's ground state and spin waves (10 spins and 1,143 couplings per cell, supercells of some thousands of spins): 37 s on 16 vCPUs (AMD EPYC).", "Together these used 22 vCPU-hours."]}}